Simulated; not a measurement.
{"formula": "Na2Ag2ThTe4", "space_group": "C2/m", "property": "effective masses", "method": {"name": "r²SCAN+rVV10 without spin–orbit coupling or phonons, as the bare bands' conductivity masses, averaged over each edge's carriers at 300 K", "program": "The DFT code and BoltzTraP2 26.3.1", "known_error": "We have no test on the bands of thorium, whose masses depend strongly on the functional."}, "notes": ["A carrier's mass is the harmonic mean over directions.", "The distance to the next band is the least at one k-point, among the states within 0.1 eV of the edge.", "In reality an actinide's 5f bands are much changed by spin–orbit coupling and by correlation, which are left out, so the figures for any edge that is made of them are only a rough guide.", "The remaining notes are on the crystal's structure and ground state.", "r²SCAN+rVV10 puts Cu's and Ag's filled d levels too high, so such a compound's gap is typically 0.6 to 1.1 eV too narrow, and can close."], "values": {"electron_mass_mₑ": 0.54, "electron_masses_by_direction_mₑ": {"at 4° from c": 0.36, "along b": 0.43, "at 4° from the normal to the bc plane": 2.3}, "electron_density_of_states_mass_mₑ": 0.65, "effective_density_of_conduction_states_at_300_K_per_cm3": 1.3e+19, "conduction_bottom_at": "Γ", "distance_to_the_next_conduction_band_eV": 0.93, "hole_mass_mₑ": 0.51, "hole_masses_by_direction_mₑ": {"along b": 0.21, "at 21° from [10−1]": 1.6, "at 17° from [101]": 2.5}, "hole_density_of_states_mass_mₑ": 0.86, "effective_density_of_valence_states_at_300_K_per_cm3": 2e+19, "valence_top_at": "Γ", "distance_to_the_next_valence_band_eV": 0.43}, "structure": {"cell": {"a": 15.948, "b": 4.441, "c": 8.235, "beta": 115.06}, "sites": [["Na", "4i", 0.1338, 0, 0.568], ["Ag", "4i", 0.3118, 0, 0.0007], ["Th", "2a", 0, 0, 0], ["Te", "4i", 0.2147, 0, 0.2339], ["Te", "4i", 0.4957, 0, 0.2648]], "relaxed_in": "r²SCAN+rVV10", "starting_structure": "a calculated one from the Alexandria database"}, "ground_state": {"method": "r²SCAN+rVV10", "program": "dft", "energy_above_hull_meV_per_atom": 8, "magnetic_order": "none"}, "run_times": {"this_property": ["r²SCAN+rVV10 single point with band energies, 6 runs (9 atoms, 96 k-points): from 5 s (bands at 58 k-points) to 22 s (bands at 252 k-points) on 16 vCPUs, summing to 67 s.", "BoltzTraP2, band interpolation and Boltzmann transport (9 atoms, 3 bands, 675 irreducible k-points): 17 s on 4 vCPUs (AMD EPYC).", "Together these used 19 vCPU-minutes."]}}